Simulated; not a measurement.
{"series": "A metal's adatom takes a ligand from the terrace and desorbs (the metal and its face: Al on Al(111); the element that it takes: Cl; its other ligands, which are O atoms: 0; the atoms of that element on the cell's terrace: 6)", "what_changes": "the atoms of that element that it already has", "about": "These values are gathered from the members' own records, and the series may have further members that aren't given here. A pair of members is compared in the methods that have both. The methods disagree on it if two put it in opposite orders, each by more than any stated margin, and it's otherwise too close to tell if one is within that margin. Signs are counted likewise. A percentage is null where the mean size is within the margin. Agreement between methods doesn't show that they're right.", "quantities": [{"quantity": "the barrier to the ligand's uptake, from the lowest earlier minimum, in eV", "methods_and_checks": ["Plane-wave PAW DFT on slabs in the DFT code, with no zero-point terms. A learned potential proposed the structures, r²SCAN+rVV10 converged them, and any other method is a single point on those. This sort of step hasn't been checked against measurements. In a related check of 14 measured bonds of H, O, Cl and I atoms to metals, r²SCAN+rVV10 overbound by a mean 12% (28% in the four with a halogen), where RPBE erred by 5%. RPBE has no dispersion term, so can put a state that dispersion binds, as it does a large adsorbed molecule, far too high. The methods' agreement is therefore also counted without it. Each member's path starts from just one arrangement. So a difference of several tenths of an eV, or as much as a barrier itself, may only reflect the side from which the ligand comes, or a missed path."], "members": [{"member": "1", "note": "Its own record lists a doubt. The barrier's saddle is that of the approach across the terrace, with the new bond's atoms still 3.7 Å apart.", "r²SCAN+rVV10": 0.0, "rev-vdW-DF2": 0.0, "RPBE": -0.01}, {"member": "2", "note": "Its path ends 0.30 eV above the lowest adsorbed product found.", "r²SCAN+rVV10": 0.04, "rev-vdW-DF2": 0.01, "RPBE": -0.01}], "agreement": {"margin": 0.03, "all methods but RPBE": {"on_each_member's_sign": {"agree": 0, "disagree": 0, "too_close_to_tell": 2}, "on_each_pair's_order": {"agree": 0, "disagree": 0, "too_close_to_tell": 1}}, "all methods": {"on_each_member's_sign": {"agree": 0, "disagree": 0, "too_close_to_tell": 2}, "on_each_pair's_order": {"agree": 0, "disagree": 0, "too_close_to_tell": 1}}, "rev-vdW-DF2 against r²SCAN+rVV10": {"on_each_member's_sign": {"agree": 0, "disagree": 0, "too_close_to_tell": 2}, "on_each_pair's_order": {"agree": 0, "disagree": 0, "too_close_to_tell": 1}, "mean_difference": -0.015, "mean_absolute_difference_as_percent_of_the_mean_size": null, "mean_absolute_difference_in_changes_between_members_as_percent_of_their_mean_size": 75.0}, "RPBE against r²SCAN+rVV10": {"on_each_member's_sign": {"agree": 0, "disagree": 0, "too_close_to_tell": 2}, "on_each_pair's_order": {"agree": 0, "disagree": 0, "too_close_to_tell": 1}, "mean_difference": -0.03, "mean_absolute_difference_as_percent_of_the_mean_size": null, "mean_absolute_difference_in_changes_between_members_as_percent_of_their_mean_size": 100.0}}}, {"quantity": "the reaction energy of the ligand's uptake, to the lowest adsorbed product found, in eV", "methods_and_checks": ["Plane-wave PAW DFT on slabs in the DFT code, with no zero-point terms. A learned potential proposed the structures, r²SCAN+rVV10 converged them, and any other method is a single point on those. This sort of step hasn't been checked against measurements. In a related check of 14 measured bonds of H, O, Cl and I atoms to metals, r²SCAN+rVV10 overbound by a mean 12% (28% in the four with a halogen), where RPBE erred by 5%. RPBE has no dispersion term, so can put a state that dispersion binds, as it does a large adsorbed molecule, far too high. The methods' agreement is therefore also counted without it."], "members": [{"member": "1", "note": "Its own record lists a doubt.", "r²SCAN+rVV10": -0.49, "rev-vdW-DF2": -0.43, "RPBE": -0.46}, {"member": "2", "r²SCAN+rVV10": -0.59, "rev-vdW-DF2": -0.53, "RPBE": -0.57}], "agreement": {"margin": 0.03, "all methods but RPBE": {"on_each_member's_sign": {"agree": 2, "disagree": 0}, "on_each_pair's_order": {"agree": 1, "disagree": 0}}, "all methods": {"on_each_member's_sign": {"agree": 2, "disagree": 0}, "on_each_pair's_order": {"agree": 1, "disagree": 0}}, "rev-vdW-DF2 against r²SCAN+rVV10": {"on_each_member's_sign": {"agree": 2, "disagree": 0}, "on_each_pair's_order": {"agree": 1, "disagree": 0}, "mean_difference": 0.06, "mean_absolute_difference_as_percent_of_the_mean_size": 11.1, "mean_absolute_difference_in_changes_between_members_as_percent_of_their_mean_size": 0.0}, "RPBE against r²SCAN+rVV10": {"on_each_member's_sign": {"agree": 2, "disagree": 0}, "on_each_pair's_order": {"agree": 1, "disagree": 0}, "mean_difference": 0.025, "mean_absolute_difference_as_percent_of_the_mean_size": 4.6, "mean_absolute_difference_in_changes_between_members_as_percent_of_their_mean_size": 10.0}}}, {"quantity": "the desorption energy of the lowest adsorbed product found, in eV", "methods_and_checks": ["Plane-wave PAW DFT on slabs in the DFT code, with no zero-point terms. A learned potential proposed the structures, r²SCAN+rVV10 converged them, and any other method is a single point on those. This sort of step hasn't been checked against measurements. In a related check of 14 measured bonds of H, O, Cl and I atoms to metals, r²SCAN+rVV10 overbound by a mean 12% (28% in the four with a halogen), where RPBE erred by 5%. RPBE has no dispersion term, so can put a state that dispersion binds, as it does a large adsorbed molecule, far too high. The methods' agreement is therefore also counted without it."], "members": [{"member": "1", "note": "Its own record lists a doubt.", "r²SCAN+rVV10": 2.21, "rev-vdW-DF2": 2.16, "RPBE": 1.39}, {"member": "2", "r²SCAN+rVV10": 1.15, "rev-vdW-DF2": 1.18, "RPBE": 0.01}], "agreement": {"margin": 0.03, "all methods but RPBE": {"on_each_member's_sign": {"agree": 2, "disagree": 0}, "on_each_pair's_order": {"agree": 1, "disagree": 0}}, "all methods": {"on_each_member's_sign": {"agree": 1, "disagree": 0, "too_close_to_tell": 1}, "on_each_pair's_order": {"agree": 1, "disagree": 0}}, "rev-vdW-DF2 against r²SCAN+rVV10": {"on_each_member's_sign": {"agree": 2, "disagree": 0}, "on_each_pair's_order": {"agree": 1, "disagree": 0}, "mean_difference": -0.01, "mean_absolute_difference_as_percent_of_the_mean_size": 2.4, "mean_absolute_difference_in_changes_between_members_as_percent_of_their_mean_size": 7.5}, "RPBE against r²SCAN+rVV10": {"on_each_member's_sign": {"agree": 1, "disagree": 0, "too_close_to_tell": 1}, "on_each_pair's_order": {"agree": 1, "disagree": 0}, "mean_difference": -0.98, "mean_absolute_difference_as_percent_of_the_mean_size": 58.3, "mean_absolute_difference_in_changes_between_members_as_percent_of_their_mean_size": 30.2}}}, {"quantity": "the reaction energy, to the product in the gas, in eV", "methods_and_checks": ["Plane-wave PAW DFT on slabs in the DFT code, with no zero-point terms. A learned potential proposed the structures, r²SCAN+rVV10 converged them, and any other method is a single point on those. This sort of step hasn't been checked against measurements. In a related check of 14 measured bonds of H, O, Cl and I atoms to metals, r²SCAN+rVV10 overbound by a mean 12% (28% in the four with a halogen), where RPBE erred by 5%. RPBE has no dispersion term, so can put a state that dispersion binds, as it does a large adsorbed molecule, far too high. The methods' agreement is therefore also counted without it."], "members": [{"member": "1", "note": "Its own record lists a doubt.", "r²SCAN+rVV10": 1.72, "rev-vdW-DF2": 1.73, "RPBE": 0.93}, {"member": "2", "r²SCAN+rVV10": 0.56, "rev-vdW-DF2": 0.65, "RPBE": -0.56}], "agreement": {"margin": 0.03, "all methods but RPBE": {"on_each_member's_sign": {"agree": 2, "disagree": 0}, "on_each_pair's_order": {"agree": 1, "disagree": 0}}, "all methods": {"on_each_member's_sign": {"agree": 1, "disagree": 1}, "on_each_pair's_order": {"agree": 1, "disagree": 0}}, "rev-vdW-DF2 against r²SCAN+rVV10": {"on_each_member's_sign": {"agree": 2, "disagree": 0}, "on_each_pair's_order": {"agree": 1, "disagree": 0}, "mean_difference": 0.05, "mean_absolute_difference_as_percent_of_the_mean_size": 4.4, "mean_absolute_difference_in_changes_between_members_as_percent_of_their_mean_size": 6.9}, "RPBE against r²SCAN+rVV10": {"on_each_member's_sign": {"agree": 1, "disagree": 1}, "on_each_pair's_order": {"agree": 1, "disagree": 0}, "mean_difference": -0.955, "mean_absolute_difference_as_percent_of_the_mean_size": 83.8, "mean_absolute_difference_in_changes_between_members_as_percent_of_their_mean_size": 28.4}}}]}